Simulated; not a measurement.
{"formula": "La2PdN", "space_group": "Cmcm", "property": "relaxed structure and formation energy", "method": {"name": "r²SCAN", "program": "dft", "known_error": "On compounds other than oxides and halides in our tests, it missed measured formation enthalpies by 0.06 eV per atom and volumes by 1.6% on average. Its competing phases and elements may have used any of our builds. Put on one zero, their energies agreed within 0.13 meV per atom in nine of ten, but about one magnetic run in fifty ended in another state."}, "notes": ["A learned potential took the relaxation's first steps, and DFT finished it. No distortion of lower symmetry was looked for, except any that an order of spins or orbitals brings, so the crystal may be unstable against one.", "The hull is built from a list of measured and predicted phases of these elements, in the same method. Most of those were relaxed by a learned potential and then loosely by DFT, which in a few left the potential's cell as it was.", "In our tests the cohesive energies of 22 transition metals missed by 0.4 eV per atom on average, and a compound carries its elements' errors in proportion.", "The states at the Fermi level are averaged over about 0.1 eV.", "A label such as La1 counts that element's sites, in the structure's order.", "The formation energy is relative to double hcp La, fcc Pd (ferromagnetic in r²SCAN, unlike the real metal; the moments lower that metal by about 10 meV per Pd atom) and N₂ molecules.", "Our list of phases has no other structure of this formula, so none was compared."], "values": {"formation_energy_eV_per_atom": -1.132, "energy_above_hull_meV_per_atom": 56, "cohesive_energy_eV_per_atom": 5.32, "band_gap_eV": 0.0, "states_at_fermi_level_per_eV_per_atom": 0.5, "unenhanced_sommerfeld_coefficient_mJ_per_K2_per_mol_of_atoms": 1.18, "density_g_per_cm3": 7.54, "volume_Å3_per_atom": 21.93, "magnetic_order": "none", "dimensions_of_bonding": 3, "is_polar": false, "nearest_neighbours_Å": {"La–N": 2.43, "Pd–Pd": 2.77}, "neighbours": {"La1": "1 N at 2.50 Å, 6 Pd (4 at 2.94 and 2 at 3.48 Å) and 8 La (4 at 3.79, 2 at 3.91 and 2 at 3.96 Å)", "La2": "5 N (1 at 2.43 and 4 at 2.79 Å), 1 Pd at 3.52 Å and 12 La at 3.64 to 3.96 Å", "Pd": "2 Pd at 2.77 Å and 7 La (4 at 2.94, 2 at 3.48 and 1 at 3.52 Å)", "N": "6 La (1 at 2.43, 1 at 2.50 and 4 at 2.79 Å) [NLa₆ octahedron, uneven bonds]"}, "lowest_mixture_of_other_formulas": [{"formula": "LaN", "space_group": "I4mm", "share_of_atoms": 0.5, "formation_energy_eV_per_atom": -1.531, "structure_is_from": "our own calculations"}, {"formula": "LaPd", "space_group": "Cmcm", "share_of_atoms": 0.5, "formation_energy_eV_per_atom": -0.844, "structure_is_from": "the Materials Project"}], "energy_above_that_mixture_meV_per_atom": 56}, "structure": {"cell": {"a": 3.913, "b": 22.632, "c": 3.962}, "sites": [["La", "4c", 0, 0.0842, 0.25], ["La", "4c", 0, 0.3019, 0.25], ["Pd", "4c", 0, 0.4573, 0.25], ["N", "4c", 0, 0.1946, 0.25]], "relaxed_in": "r²SCAN", "before_relaxation": {"source": "a calculated one from the Alexandria database", "space_group": "Cmcm", "cell": {"a": 3.925, "b": 22.717, "c": 3.961}, "sites": [["La", "4c", 0, 0.0856, 0.25], ["La", "4c", 0, 0.3016, 0.25], ["Pd", "4c", 0, 0.457, 0.25], ["N", "4c", 0, 0.1945, 0.25]]}}, "notes_on_the_results": {"notes": ["Through its 1 N, La1 shares corners with 5 La (La–N–La 92 to 180°). Through its 5 N, La2 shares edges with 8 La, and corners with 9 La (La–N–La 92 to 180°). That count leaves out Pd.", "The LaN in the mixture lies 12 meV per atom below a measured form, which is in space group Fm-3m (COD 1537959).", "No lower state came from starting with parallel spins."]}, "run_times": {"relaxation_and_ground_state": ["The learned potential PET-MAD, first guess at the structure, which DFT may not use (8 atoms): 13 s on 4 vCPUs (AMD EPYC).", "r²SCAN single point, 5 runs (8 atoms): from 10 s (60 k-points, spin-polarised) to 33 s (560 k-points) on 4 vCPUs (AMD EPYC), summing to 95 s.", "r²SCAN relaxation, 2 runs (8 atoms): 11 s (240 k-points, 5 steps) and 14 s (560 k-points, 4 steps) on 16 vCPUs (AMD EPYC).", "r²SCAN single point with band energies (8 atoms, 240 k-points, bands at 270 k-points): 17 s on 16 vCPUs (AMD EPYC).", "Together these used 18 vCPU-minutes."]}}